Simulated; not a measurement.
{"formula": "NdTe2", "space_group": "P4/nmm", "property": "relaxed structure and ground state", "method": {"name": "revPBE+D3", "program": "our DFT code", "in_general": "The crystal is relaxed with density functional theory in our DFT code, a plane-wave PAW code, using revPBE+D3, with spin. That is revPBE, a GGA functional, with the D3(BJ) correction for dispersion forces. DFT starts from a learned potential's guess (PET-MAD or PET-OMat) where that lies near the starting structure, and from the starting structure too where the guess goes far. A few collinear magnetic orders are tried wherever a moment survives, and the relaxation keeps the starting symmetry unless such an order lowers it. All this is at 0 K, for perfectly ordered crystals, without zero-point energy, spin–orbit coupling or a Hubbard U.", "caveats": ["Holding 4f in the core can leave false steps in formation energy against La and Lu, which keep it in the valence. We haven't measured them in revPBE+D3. A frozen 4f shell overstates the lanthanides' contraction. In our r²SCAN tests against measured cells, insulators' volumes were typically 2% too large with Pr or Nd and 1 to 2% too small with Dy to Tm, against 0.5% too large with Y, La or Lu.", "Our PAW files hold the 4f electrons of Nd in the core, as those of a trivalent ion, so its 4f moments and levels are left out unless a method treats that shell by name."]}, "notes": ["Nd is calculated as trivalent, with its 4f electrons held in the core, so their moment and levels are left out. Its PAW file is pslibrary's, regenerated by Quantum ESPRESSO 7.5's atomic code with an added f projector that was set by agreement with VASP.", "Holding 4f in the core can leave false steps in formation energy against La and Lu, which keep it in the valence. We haven't measured them in revPBE+D3. A frozen 4f shell overstates the lanthanides' contraction. In our r²SCAN tests against measured cells, insulators' volumes were typically 2% too large with Pr or Nd and 1 to 2% too small with Dy to Tm, against 0.5% too large with Y, La or Lu."], "structure": {"origin_choice": 2, "cell": {"a": 4.428, "c": 8.99}, "sites": [["Nd", "2c", 0.25, 0.25, 0.2716], ["Te", "2a", 0.75, 0.25, 0], ["Te", "2c", 0.25, 0.25, 0.631]], "relaxed_in": "revPBE+D3", "starting_structure": "a calculated one from the Materials Project", "before_relaxation": {"space_group": "P4/nmm", "origin_choice": 2, "cell": {"a": 4.514, "c": 9.171}, "sites": [["Nd", "2c", 0.25, 0.25, 0.2721], ["Te", "2a", 0.75, 0.25, 0], ["Te", "2c", 0.25, 0.25, 0.6297]]}}, "values": {"volume_Å3_per_atom": 29.38, "density_g_per_cm3": 7.53, "formation_energy_eV_per_atom": -1.33, "band_gap_eV": 0.0, "magnetic_order_without_4f_moments": "none"}, "notes_on_the_results": {"notes": ["Relaxed NdTe₂: space group P4/nmm, 6 atoms in the primitive cell, 29.38 Å³ per atom, 7.53 g/cm³", "Neighbours: Nd has 9 Te (1 at 3.23, 4 at 3.25 and 4 at 3.30 Å). Te1 has 4 Te at 3.13 Å and 4 Nd at 3.30 Å. Te2 has 5 Nd (1 at 3.23 and 4 at 3.25 Å).", "Formation energy: −1.330 eV per atom, from double hcp Nd (space group P6_3/mmc) and trigonal Te (space group P3_121).", "Magnetism: no moments. No lower state came from starting with parallel spins. Nd's 4f moment is left out, since its 4f electrons are held in the core.", "Band gap (revPBE+D3): none, so it is a metal. The density of states at the Fermi level, averaged over about 0.1 eV, is 0.20 per eV per atom."]}, "run_times": {"this_calculation": ["The learned potential PET-OMat, first guess at the structure, which DFT may not use (6 atoms): 10 s on 4 vCPUs (AMD EPYC).", "Our DFT code, revPBE+D3 single point, 5 runs (6 atoms): from 3 s (192 k-points, light settings) to 8 s (192 k-points, spin-polarised, light settings) on 4 vCPUs (AMD EPYC), summing to 28 s.", "Our DFT code, revPBE+D3 relaxation, 2 runs (6 atoms, 5 steps): 16 s (196 k-points) and 28 s (486 k-points) on 4 vCPUs (AMD EPYC).", "Our DFT code, revPBE+D3 single point with band energies (6 atoms, 294 k-points, bands at 126 k-points): 11 s on 4 vCPUs (AMD EPYC).", "s-dftd3, D3 dispersion energies at several volumes (6 atoms): 2 s on 4 vCPUs (Intel Xeon).", "Together these used 6.3 vCPU-minutes."]}}